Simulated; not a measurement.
{"material": "WSi₂ on BP(001)", "family": "semiconductors under one contact", "design": {"semiconductor": "BP", "face": "(001)", "contact": "WSi2"}, "name": "WSi₂ on BP(001)", "semiconductor": "BP", "semiconductor_face": "(001)", "contact": "WSi2", "contact_structure": "MoSi₂ type", "contact_space_group": "I4/mmm", "spin": "none, so any magnetic order is left out", "terminating_element": null, "segregated_element": null, "method": "Periodic cells of alternating semiconductor and contact, each with two interfaces and its own orientation of the contact, which takes the strain. The learned potential PET-MAD chose each cell's endings and arrangement. Our DFT code then relaxed all but the semiconductor's middle in r²SCAN (PAW, 480 eV). A barrier joins r²SCAN's Fermi level to the bulk's HSE06 band edges through the electrostatic potential in that middle, with spin–orbit coupling in the valence edge. It and the interface energy are means of the cell's two interfaces. The interface energy is against the bulk semiconductor and the strained contact, whose strain energy is the learned potential's, at the chemical potentials given, which are in the middle of any range that is left free, and against the pure element for any added atoms. That with no reservoir has each cell at the potentials that favour it least, of those that the two crystals allow. A relaxation has settled once its forces are under 0.12 eV/Å and the next step promises under 0.03 eV, or once they are under 0.35 eV/Å and two steps have gained under 0.03 eV.", "check_against_measurements": {"summary": "The calculated electron barriers were compared with 84 published values, for cleanly laid metals and a few silicides on 16 semiconductors, and their difference between two semiconductors under one contact was 0.42 eV off (root mean square), or 0.38 eV without two partly finished cases. Diamond, SiC, GaN and ZnO were then set aside, as their barriers had been 0.6 to 1.2 eV off in separate checks of changing the contact, and on the other eleven it was 0.30 eV off, against 0.58 eV for predicting none, with barriers that were 0.16 eV too low on average, and nearly 0.4 eV on ZnS, ZnTe and CdTe. The difference between two contacts on one III–V crystal was worse than predicting none, and so was that between two nitrides or other such compounds on Si or Ge. On Ge, counting a later comparison, six of the seven contacts that were calculated under 0.35 eV measure 0.49 to 0.60. The ordered alloys, InAs, GaSb, AlSb, AlP, BP, BAs, BeTe, CdSe, the polar faces of CdS, compound contacts on any of these but Si and Ge, hole barriers, interface energies and the effect of changing the face are unchecked.", "properties": {"electron barrier": {"bar": "missed, with an error in a change of 0.42 eV, against a bar of 0.40 and 1.50 for predicting no change, once two partly finished cases are counted", "least_change_taken_as_resolved": "0.45 eV"}}, "failed": {"a barrier's change between two contacts on one III–V crystal": "an error in a change of 0.22 eV, against a bar of 0.40 and 0.17 for predicting no change", "a barrier's change between two nitrides or other such compounds on Si or Ge": "an error in a change of 0.36 eV, against a bar of 0.40 and 0.26 for predicting no change"}}, "notes": ["every interface is clean and at 0 K; the search lets the outer 3 to 4 Å of each crystal mix, which for a reactive metal can take up most or all of the contact, as that may be only 11 Å thick", "the search is short and can miss the lowest arrangement, and the barriers have no image lowering or band bending", "the k-mesh is shifted to leave out the zone's centre, so states at a band's very edge aren't sampled; a negative barrier means that the Fermi level lies in the band, and its size is rough", "VASP supplied the band edges' small steps from the k-mesh to the true extrema, and the spin–orbit shift"], "caution": "Some of these results are doubtful; see the notes after them.", "electron_barrier_eV": 0.92, "hole_barrier_eV": 1.03, "hse06_band_gap_eV": 1.95, "interface_energy_J_per_m2": 1.92, "interface_energy_with_no_reservoir_J_per_m2": 2.3, "values_are": "means over the cells", "cells_without_a_result": 0, "barrier_standard_error_eV": 0.52, "barrier_standard_error_is": "from these cells' scatter", "chemical_potentials_against_the_elements_eV": {"B": -0.48, "P": -0.48, "W": -0.47, "Si": -0.23}, "cells": [{"contact_face": "(001)", "contact_strains_percent": [-0.2, -0.2], "area_angstrom2": 41.1, "formula": "B36P40Si32W16", "electron_barrier_eV": 0.41, "hole_barrier_eV": 1.54, "interface_energy_J_per_m2": 2.02, "k_mesh": [4, 4, 1], "largest_force_eV_per_angstrom": 0.069, "relaxation_settled": true, "thickest_mixed_layer_angstrom": 0.0, "contact_atoms": 48, "contact_atoms_over_3.6_angstrom_from_the_semiconductors": 40, "structure_from_the_learned_potential": {"lattice_angstrom": [[6.409, 0.0, 0.0], [0.0, 6.409, 0.0], [3.201, -3.199, 39.11]], "species": ["Si", "Si", "Si", "Si", "W", "W", "W", "W", "Si", "Si", "Si", "Si", "P", "P", "P", "P", "B", "B", "B", "B", "P", "P", "P", "P", "B", "B", "B", "B", "P", "P", "P", "P", "B", "B", "B", "B", "P", "P", "P", "P", "B", "B", "B", "B", "P", "P", "P", "P", "B", "B", "B", "B", "P", "P", "P", "P", "B", "B", "B", "B", "P", "P", "P", "P", "B", "B", "B", "B", "P", "P", "P", "P", "B", "B", "B", "B", "P", "P", "P", "P", "B", "B", "B", "B", "P", "P", "P", "P", "Si", "Si", "Si", "Si", "W", "W", "W", "W", "Si", "Si", "Si", "Si", "Si", "Si", "Si", "Si", "W", "W", "W", "W", "Si", "Si", "Si", "Si", "Si", "Si", "Si", "Si", "W", "W", "W", "W", "Si", "Si", "Si", "Si"], "cartesian_positions_angstrom": [[1.606, 0.006, -14.994], [4.811, 0.006, -14.994], [1.606, 3.202, -14.994], [4.811, 3.202, -14.994], [3.207, 4.81, -13.735], [0.002, 4.81, -13.735], [3.208, 1.605, -13.698], [0.003, 1.605, -13.698], [4.812, 6.407, -12.435], [1.607, 6.407, -12.435], [4.811, 3.213, -12.435], [1.607, 3.213, -12.435], [1.603, 5.943, -10.166], [4.808, 5.942, -10.166], [1.604, 3.672, -10.166], [4.809, 3.672, -10.166], [3.206, 6.32, -9.082], [6.41, 6.321, -9.082], [3.207, 3.295, -9.084], [0.002, 3.295, -9.083], [3.206, 1.603, -8.051], [0.001, 1.604, -8.05], [3.208, 4.807, -7.831], [0.002, 4.808, -7.831], [4.808, 1.603, -6.875], [1.604, 1.603, -6.874], [4.809, 4.808, -6.736], [1.605, 4.808, -6.737], [1.604, 0.025, -5.668], [1.603, 3.181, -5.668], [4.808, 0.025, -5.668], [4.808, 3.18, -5.669], [3.206, 3.19, -4.535], [3.206, 0.015, -4.535], [6.41, 3.19, -4.534], [6.41, 0.015, -4.534], [3.205, 4.807, -3.399], [3.205, 1.602, -3.399], [6.409, 4.807, -3.399], [6.409, 1.602, -3.399], [4.807, 1.602, -2.266], [4.807, 4.807, -2.266], [1.602, 1.602, -2.266], [1.602, 4.807, -2.266], [4.807, 3.205, -1.133], [4.807, 0.0, -1.133], [1.602, 3.205, -1.133], [1.602, 0.0, -1.133], [0.0, 0.0, 0.0], [0.0, 3.205, 0.0], [3.205, 0.0, 0.0], [3.205, 3.205, 0.0], [0.0, 1.602, 1.133], [0.0, 4.807, 1.133], [3.205, 1.602, 1.133], [3.205, 4.807, 1.133], [1.602, 4.807, 2.266], [1.602, 1.602, 2.266], [4.807, 4.807, 2.266], [4.807, 1.602, 2.266], [1.602, 0.0, 3.399], [1.602, 3.205, 3.399], [4.807, 0.0, 3.399], [4.807, 3.205, 3.399], [3.19, 3.205, 4.535], [3.19, -0.0, 4.535], [0.014, 3.204, 4.535], [0.014, -0.0, 4.535], [3.179, 4.806, 5.668], [3.179, 1.602, 5.668], [0.024, 4.806, 5.669], [0.023, 1.601, 5.668], [4.805, 1.603, 6.736], [4.805, 4.807, 6.736], [1.601, 1.602, 6.874], [1.601, 4.806, 6.875], [4.804, 0.0, 7.831], [4.804, 3.205, 7.831], [1.6, 3.203, 8.05], [1.6, 6.408, 8.05], [6.316, 6.408, 9.082], [3.292, 3.205, 9.082], [3.292, -0.0, 9.082], [6.317, 3.204, 9.082], [3.668, 1.602, 10.165], [5.941, 1.601, 10.165], [3.668, 4.806, 10.165], [5.941, 4.806, 10.165], [6.399, 4.811, 12.434], [6.399, 1.606, 12.434], [3.21, 1.606, 12.434], [3.21, 4.81, 12.434], [1.6, 0.008, 13.699], [1.6, 3.212, 13.699], [4.805, 0.006, 13.736], [4.805, 3.21, 13.736], [3.2, 4.813, 14.99], [3.2, 1.608, 14.99], [0.004, 4.812, 14.99], [0.004, 1.608, 14.99], [1.601, 3.212, 16.282], [1.601, 0.007, 16.282], [4.805, 3.212, 16.289], [4.805, 0.007, 16.289], [6.408, 4.815, 17.602], [6.408, 1.61, 17.603], [3.199, 4.815, 17.602], [3.199, 1.61, 17.603], [1.601, 3.213, 18.886], [1.601, 0.008, 18.886], [4.806, 3.212, 18.886], [4.806, 0.008, 18.886], [6.408, 4.815, 20.22], [6.408, 1.61, 20.22], [3.204, 4.815, 20.22], [3.204, 1.61, 20.22], [4.804, 0.006, 21.507], [4.804, 3.215, 21.507], [1.599, 0.006, 21.507], [1.599, 3.215, 21.507], [6.408, 4.815, 22.822], [6.408, 1.611, 22.816], [3.204, 4.815, 22.822], [3.204, 1.611, 22.816]]}, "structure_relaxed_in_r2scan": {"lattice_angstrom": [[6.409, 0.0, 0.0], [0.0, 6.409, 0.0], [3.201, -3.198, 39.064]], "species": ["Si", "Si", "Si", "Si", "W", "W", "W", "W", "Si", "Si", "Si", "Si", "P", "P", "P", "P", "B", "B", "B", "B", "P", "P", "P", "P", "B", "B", "B", "B", "P", "P", "P", "P", "B", "B", "B", "B", "P", "P", "P", "P", "B", "B", "B", "B", "P", "P", "P", "P", "B", "B", "B", "B", "P", "P", "P", "P", "B", "B", "B", "B", "P", "P", "P", "P", "B", "B", "B", "B", "P", "P", "P", "P", "B", "B", "B", "B", "P", "P", "P", "P", "B", "B", "B", "B", "P", "P", "P", "P", "Si", "Si", "Si", "Si", "W", "W", "W", "W", "Si", "Si", "Si", "Si", "Si", "Si", "Si", "Si", "W", "W", "W", "W", "Si", "Si", "Si", "Si", "Si", "Si", "Si", "Si", "W", "W", "W", "W", "Si", "Si", "Si", "Si"], "cartesian_positions_angstrom": [[1.604, 0.01, -14.971], [4.809, 0.01, -14.971], [1.604, 3.193, -14.971], [4.809, 3.193, -14.971], [3.205, 4.806, -13.701], [0.002, 4.806, -13.7], [3.206, 1.601, -13.666], [0.003, 1.601, -13.666], [4.808, 6.357, -12.434], [1.604, 6.358, -12.433], [4.809, 3.255, -12.434], [1.604, 3.254, -12.433], [1.603, 5.945, -10.182], [4.807, 5.945, -10.183], [1.603, 3.669, -10.183], [4.808, 3.668, -10.184], [3.205, 6.323, -9.095], [6.409, 6.323, -9.095], [3.206, 3.291, -9.097], [0.001, 3.292, -9.096], [3.206, 1.603, -8.051], [0.001, 1.603, -8.051], [3.206, 4.806, -7.851], [0.001, 4.807, -7.851], [4.808, 1.602, -6.879], [1.603, 1.602, -6.879], [4.808, 4.807, -6.747], [1.604, 4.807, -6.747], [1.603, 0.022, -5.675], [1.603, 3.182, -5.675], [4.807, 0.022, -5.675], [4.807, 3.182, -5.675], [3.205, 3.19, -4.537], [3.205, 0.015, -4.537], [6.41, 3.19, -4.537], [6.41, 0.015, -4.537], [3.205, 4.807, -3.399], [3.205, 1.602, -3.399], [6.409, 4.807, -3.399], [6.409, 1.602, -3.399], [4.807, 1.602, -2.266], [4.807, 4.807, -2.266], [1.602, 1.602, -2.266], [1.602, 4.807, -2.266], [4.807, 3.205, -1.133], [4.807, 0.0, -1.133], [1.602, 3.205, -1.133], [1.602, 0.0, -1.133], [0.0, 0.0, 0.0], [0.0, 3.205, 0.0], [3.205, 0.0, 0.0], [3.205, 3.205, 0.0], [0.0, 1.602, 1.133], [0.0, 4.807, 1.133], [3.205, 1.602, 1.133], [3.205, 4.807, 1.133], [1.602, 4.807, 2.266], [1.602, 1.602, 2.266], [4.807, 4.807, 2.266], [4.807, 1.602, 2.266], [1.602, 0.0, 3.399], [1.602, 3.205, 3.399], [4.807, 0.0, 3.399], [4.807, 3.205, 3.399], [3.19, 3.204, 4.538], [3.189, -0.0, 4.538], [0.015, 3.205, 4.539], [0.015, -0.0, 4.538], [3.182, 4.807, 5.676], [3.182, 1.602, 5.676], [0.022, 4.807, 5.677], [0.022, 1.602, 5.677], [4.806, 1.604, 6.75], [4.806, 4.808, 6.75], [1.602, 1.603, 6.882], [1.602, 4.808, 6.882], [4.806, 0.002, 7.854], [4.806, 3.206, 7.854], [1.602, 3.205, 8.053], [1.602, 6.41, 8.054], [6.322, 6.409, 9.1], [3.29, 3.206, 9.1], [3.29, 0.001, 9.1], [6.323, 3.205, 9.1], [3.668, 1.604, 10.188], [5.945, 1.603, 10.188], [3.668, 4.808, 10.188], [5.945, 4.808, 10.189], [6.356, 4.81, 12.441], [6.357, 1.606, 12.44], [3.254, 1.606, 12.44], [3.255, 4.811, 12.44], [1.601, 0.006, 13.674], [1.601, 3.209, 13.674], [4.806, 0.004, 13.708], [4.806, 3.207, 13.708], [3.192, 4.811, 14.979], [3.193, 1.606, 14.979], [0.01, 4.811, 14.979], [0.01, 1.606, 14.979], [1.601, 3.21, 16.273], [1.601, 0.004, 16.273], [4.806, 3.21, 16.284], [4.806, 0.004, 16.284], [6.409, 4.812, 17.582], [6.409, 1.607, 17.582], [3.201, 4.812, 17.582], [3.201, 1.607, 17.582], [1.601, 3.21, 18.867], [1.601, 0.005, 18.867], [4.805, 3.21, 18.865], [4.805, 0.005, 18.865], [6.408, 4.812, 20.206], [6.408, 1.608, 20.208], [3.203, 4.812, 20.206], [3.203, 1.608, 20.208], [4.805, 0.004, 21.491], [4.805, 3.212, 21.491], [1.601, 0.004, 21.491], [1.601, 3.212, 21.491], [6.408, 4.812, 22.8], [6.408, 1.608, 22.789], [3.202, 4.812, 22.8], [3.202, 1.608, 22.789]]}}, {"contact_face": "(112)", "contact_strains_percent": [0.4, -0.2], "area_angstrom2": 41.1, "formula": "B36P40Si24W12", "electron_barrier_eV": 1.44, "hole_barrier_eV": 0.51, "interface_energy_J_per_m2": 1.83, "k_mesh": [4, 4, 1], "largest_force_eV_per_angstrom": 0.085, "relaxation_settled": true, "thickest_mixed_layer_angstrom": 0.0, "contact_atoms": 36, "contact_atoms_over_3.6_angstrom_from_the_semiconductors": 20, "structure_from_the_learned_potential": {"lattice_angstrom": [[6.409, 0.0, 0.0], [0.0, 6.409, 0.0], [-0.3, -2.917, 34.084]], "species": ["Si", "Si", "W", "W", "Si", "Si", "Si", "Si", "W", "W", "Si", "Si", "P", "P", "P", "P", "B", "B", "B", "B", "P", "P", "P", "P", "B", "B", "B", "B", "P", "P", "P", "P", "B", "B", "B", "B", "P", "P", "P", "P", "B", "B", "B", "B", "P", "P", "P", "P", "B", "B", "B", "B", "P", "P", "P", "P", "B", "B", "B", "B", "P", "P", "P", "P", "B", "B", "B", "B", "P", "P", "P", "P", "B", "B", "B", "B", "P", "P", "P", "P", "B", "B", "B", "B", "P", "P", "P", "P", "Si", "Si", "W", "W", "Si", "Si", "Si", "Si", "W", "W", "Si", "Si", "Si", "Si", "W", "W", "Si", "Si", "Si", "Si", "W", "W", "Si", "Si"], "cartesian_positions_angstrom": [[4.468, 4.993, -14.769], [1.264, 1.788, -14.769], [5.257, 1.002, -14.11], [2.053, 4.206, -14.11], [2.897, 0.192, -13.4], [6.101, 3.397, -13.4], [3.566, 2.625, -12.823], [0.361, 5.83, -12.823], [4.486, 4.924, -12.225], [1.282, 1.72, -12.225], [5.328, 1.51, -11.522], [2.123, 4.714, -11.522], [1.603, 0.13, -10.278], [4.808, 3.335, -10.278], [1.583, 3.056, -10.186], [4.788, 6.26, -10.186], [3.22, 3.166, -9.092], [0.015, 6.371, -9.092], [3.194, 0.042, -9.076], [6.397, 3.246, -9.076], [6.394, 1.601, -7.964], [3.189, 4.805, -7.964], [3.225, 1.605, -7.922], [0.021, 4.81, -7.923], [1.6, 1.608, -6.816], [4.804, 4.813, -6.817], [4.817, 1.598, -6.793], [1.612, 4.802, -6.793], [1.605, 0.003, -5.673], [1.603, 3.202, -5.667], [4.808, -0.003, -5.667], [4.809, 3.208, -5.673], [3.207, 3.203, -4.534], [3.206, 0.003, -4.534], [6.41, 3.207, -4.534], [6.412, -0.002, -4.534], [3.205, 4.807, -3.399], [3.205, 1.602, -3.399], [6.409, 4.807, -3.399], [6.409, 1.602, -3.399], [4.807, 1.602, -2.266], [4.807, 4.807, -2.266], [1.602, 1.602, -2.266], [1.602, 4.807, -2.266], [4.807, 3.205, -1.133], [4.807, 0.0, -1.133], [1.602, 3.205, -1.133], [1.602, 0.0, -1.133], [0.0, 0.0, 0.0], [0.0, 3.205, 0.0], [3.205, 0.0, 0.0], [3.205, 3.205, 0.0], [0.0, 1.602, 1.133], [0.0, 4.807, 1.133], [3.205, 1.602, 1.133], [3.205, 4.807, 1.133], [1.602, 4.807, 2.266], [1.602, 1.602, 2.266], [4.807, 4.807, 2.266], [4.807, 1.602, 2.266], [1.602, 0.0, 3.399], [1.602, 3.205, 3.399], [4.807, 0.0, 3.399], [4.807, 3.205, 3.399], [3.202, 3.203, 4.535], [3.207, -0.003, 4.534], [0.002, 3.203, 4.535], [-0.002, -0.0, 4.536], [3.206, 4.805, 5.672], [3.2, 1.598, 5.667], [-0.004, 4.804, 5.668], [0.002, 1.601, 5.674], [4.8, 1.608, 6.793], [1.596, 4.812, 6.794], [1.606, 1.596, 6.818], [4.81, 4.801, 6.817], [1.601, 3.221, 7.924], [4.806, 0.016, 7.924], [4.802, 3.184, 7.964], [1.596, 6.389, 7.964], [0.037, 3.19, 9.077], [3.242, 6.394, 9.076], [3.162, 3.217, 9.093], [6.368, 0.013, 9.093], [3.052, 1.578, 10.188], [6.257, 4.783, 10.188], [3.335, 4.806, 10.278], [0.13, 1.602, 10.279], [4.711, 2.119, 11.524], [1.506, 5.324, 11.524], [4.917, 4.481, 12.227], [1.712, 1.277, 12.227], [5.819, 0.356, 12.826], [2.614, 3.56, 12.826], [0.185, 2.892, 13.403], [3.39, 6.097, 13.403], [4.196, 2.051, 14.112], [0.992, 5.256, 14.112], [1.78, 1.26, 14.77], [4.985, 4.465, 14.77], [2.568, 3.672, 15.408], [5.772, 0.468, 15.408], [3.369, 6.071, 16.071], [0.164, 2.867, 16.071], [0.975, 5.264, 16.708], [4.179, 2.06, 16.708], [1.764, 1.271, 17.377], [4.968, 4.476, 17.377], [2.569, 3.666, 18.014], [5.773, 0.462, 18.014], [0.171, 2.863, 18.678], [3.376, 6.068, 18.678]]}, "structure_relaxed_in_r2scan": {"lattice_angstrom": [[6.409, 0.0, 0.0], [0.0, 6.409, 0.0], [-0.28, -2.94, 34.094]], "species": ["Si", "Si", "W", "W", "Si", "Si", "Si", "Si", "W", "W", "Si", "Si", "P", "P", "P", "P", "B", "B", "B", "B", "P", "P", "P", "P", "B", "B", "B", "B", "P", "P", "P", "P", "B", "B", "B", "B", "P", "P", "P", "P", "B", "B", "B", "B", "P", "P", "P", "P", "B", "B", "B", "B", "P", "P", "P", "P", "B", "B", "B", "B", "P", "P", "P", "P", "B", "B", "B", "B", "P", "P", "P", "P", "B", "B", "B", "B", "P", "P", "P", "P", "B", "B", "B", "B", "P", "P", "P", "P", "Si", "Si", "W", "W", "Si", "Si", "Si", "Si", "W", "W", "Si", "Si", "Si", "Si", "W", "W", "Si", "Si", "Si", "Si", "W", "W", "Si", "Si"], "cartesian_positions_angstrom": [[4.464, 5.018, -14.78], [1.26, 1.813, -14.78], [5.25, 1.017, -14.1], [2.045, 4.221, -14.1], [2.899, 0.206, -13.378], [6.104, 3.411, -13.378], [3.573, 2.626, -12.774], [0.369, 5.831, -12.774], [4.478, 4.954, -12.24], [1.273, 1.75, -12.24], [5.369, 1.486, -11.51], [2.165, 4.691, -11.51], [1.596, 0.128, -10.313], [4.8, 3.333, -10.313], [1.58, 3.058, -10.178], [4.785, 6.263, -10.178], [3.227, 3.163, -9.104], [0.023, 6.368, -9.105], [3.184, 0.037, -9.087], [6.389, 3.242, -9.087], [6.391, 1.599, -7.974], [3.186, 4.804, -7.974], [3.223, 1.602, -7.931], [0.019, 4.807, -7.931], [1.596, 1.608, -6.823], [4.802, 4.813, -6.824], [4.815, 1.592, -6.8], [1.61, 4.797, -6.799], [1.603, 0.002, -5.678], [1.602, 3.199, -5.67], [4.807, -0.005, -5.67], [4.808, 3.207, -5.679], [3.206, 3.202, -4.536], [3.204, 0.002, -4.536], [6.409, 3.207, -4.536], [6.411, -0.003, -4.537], [3.205, 4.807, -3.399], [3.205, 1.602, -3.399], [6.409, 4.807, -3.399], [6.409, 1.602, -3.399], [4.807, 1.602, -2.266], [4.807, 4.807, -2.266], [1.602, 1.602, -2.266], [1.602, 4.807, -2.266], [4.807, 3.205, -1.133], [4.807, 0.0, -1.133], [1.602, 3.205, -1.133], [1.602, 0.0, -1.133], [0.0, 0.0, 0.0], [0.0, 3.205, 0.0], [3.205, 0.0, 0.0], [3.205, 3.205, 0.0], [0.0, 1.602, 1.133], [0.0, 4.807, 1.133], [3.205, 1.602, 1.133], [3.205, 4.807, 1.133], [1.602, 4.807, 2.266], [1.602, 1.602, 2.266], [4.807, 4.807, 2.266], [4.807, 1.602, 2.266], [1.602, 0.0, 3.399], [1.602, 3.205, 3.399], [4.807, 0.0, 3.399], [4.807, 3.205, 3.399], [3.201, 3.205, 4.536], [3.206, -0.002, 4.536], [0.002, 3.203, 4.536], [-0.004, 0.0, 4.537], [3.205, 4.807, 5.678], [3.197, 1.601, 5.67], [-0.007, 4.805, 5.67], [0.0, 1.602, 5.678], [4.794, 1.608, 6.799], [1.59, 4.813, 6.799], [1.606, 1.595, 6.823], [4.81, 4.799, 6.824], [1.599, 3.221, 7.931], [4.804, 0.017, 7.931], [4.8, 3.184, 7.974], [1.595, 6.389, 7.974], [0.033, 3.182, 9.087], [3.238, 6.386, 9.086], [3.159, 3.225, 9.104], [6.364, 0.02, 9.104], [3.052, 1.578, 10.177], [6.256, 4.782, 10.178], [3.327, 4.798, 10.312], [0.122, 1.593, 10.313], [4.684, 2.163, 11.509], [1.479, 5.367, 11.509], [4.947, 4.476, 12.24], [1.742, 1.271, 12.24], [5.822, 0.367, 12.773], [2.618, 3.572, 12.773], [0.198, 2.897, 13.378], [3.402, 6.102, 13.378], [4.211, 2.044, 14.099], [1.007, 5.248, 14.099], [1.802, 1.258, 14.779], [5.007, 4.463, 14.779], [2.576, 3.672, 15.389], [5.78, 0.468, 15.389], [3.39, 6.067, 16.077], [0.185, 2.863, 16.077], [0.996, 5.256, 16.707], [4.2, 2.052, 16.707], [1.773, 1.273, 17.385], [4.978, 4.478, 17.385], [2.585, 3.667, 18.016], [5.789, 0.462, 18.016], [0.189, 2.853, 18.704], [3.394, 6.057, 18.704]]}}], "notes_on_the_results": {"notes": ["in cells 1 and 2 the two interfaces together are rich in the semiconductor's anions, as the search could choose among a face's endings and add atoms; a real contact with fewer to draw on could have another barrier", "the search could add or remove atoms at the chemical potentials given, as if from a reservoir, and the interface energy includes what that gained; had the two crystals been their only source, with pure elements left over, the same cells would give 2.30 J/m², or less if those elements reacted in turn"]}, "run_times": ["structure search with the learned potential PET-MAD, 3 runs (112 to 155 atoms): 728 to 1,003 s each on 16 vCPUs (AMD EPYC).", "r²SCAN relaxation in our DFT code, 2 runs (112 to 124 atoms): 43 to 76 s each on 16 vCPUs (AMD EPYC).", "r²SCAN single point in our DFT code (124 atoms): 243 s on 16 vCPUs (AMD EPYC).", "r²SCAN single point in our DFT code (112 atoms): 42 s on 16 vCPUs (AMD EPYC)."]}